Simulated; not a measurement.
{"formula": "ZrBeHg", "space_group": "Cmcm", "property": "Bader charges", "method": {"name": "r²SCAN, with Bader's analysis of the density", "program": "our DFT code", "known_error": "In our tests on over 100 crystals, our DFT code's and VASP's mean charges of an element differed by 0.01 e in the median, and by about 0.3 e at most, in perchlorates, where our DFT code's match a calculation with all the electrons."}, "notes": ["A Bader charge is not an oxidation state: in a salt it's usually smaller, and in an alloy it also counts how the atoms share the space.", "Our own script averages the atoms' charges, and gives any maximum of the density on a bond between two like atoms of a non-metal or metalloid to those atoms.", "Electrons between the atoms, as in an electride, count as an atom's unless the density has a maximum there.", "The values leave out spin–orbit coupling."], "structure": {"cell": {"a": 3.725, "b": 15.33, "c": 3.623}, "sites": [["Zr", "4c", 0, 0.0865, 0.25], ["Be", "4c", 0, 0.4643, 0.25], ["Hg", "4c", 0, 0.301, 0.25]], "relaxed_in": "r²SCAN", "starting_structure": "a calculated one from the Open Quantum Materials Database"}, "values": {"mean_charges_e": {"Zr": 1.31, "Be": 0.39, "Hg": -0.86}, "mean_basin_volumes_Å3": {"Zr": 15.8, "Be": 7.3, "Hg": 25.1}, "electrons_outside_the_atoms_per_formula_unit": 0.84}, "ground_state": {"method": "r²SCAN", "program": "our DFT code", "energy_above_hull_meV_per_atom": 0, "magnetic_order": "none"}, "notes_on_the_results": {"notes": ["The density has maxima away from the nuclei, whose 0.84 electrons per formula unit belong to no atom.", "The basins leave out 7% of the cell, where the density is under 0.001 electrons per bohr³ or belongs to no atom."]}, "run_times": {"this_property": ["Our DFT code, r²SCAN single point with Bader charges (6 atoms, 880 k-points): 50 s on 4 vCPUs (Intel Xeon)."]}}